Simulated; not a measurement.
{"formula": "Na4LiPa3S8", "space_group": "R-3m", "property": "magnetic ground state among collinear orders", "method": {"name": "r²SCAN", "program": "dft", "known_error": "On compounds of Ce, Yb and the actinides in our tests, it told rightly whether a magnet has a net moment or is an antiferromagnet in 29 of 41, and gave moments to 30 of 43 that have no magnetic order. Its competing phases and elements may have used any of our builds. Put on one zero, their energies agreed within 0.13 meV per atom in nine of ten, but about one magnetic run in fifty ended in another state."}, "notes": ["The moments are spins alone, and a site's is that within a sphere whose radius is about 0.4 of its atom's shortest bond.", "The values with spin–orbit coupling rest on a further run, with no atom moved and the spins started along c. All the others leave it out.", "The polarisation is averaged over about 0.1 eV.", "Few compounds of Pa have been made, so a missing competing phase is likelier than usual.", "A partly filled 5f shell has several states in r²SCAN, and a calculation can end in one that is up to 0.1 eV per atom above the lowest, with another gap and another ranking of the magnetic orders.", "The moments on protactinium are the spins alone, without the orbital moment, which opposes the spin and is usually as large or larger. The real moments on protactinium, and their order, may be quite different, or they may vanish.", "The fillings of the 5f orbitals in these states weren't compared, so some of the difference between them may not be a coupling of the spins.", "r²SCAN can give a metal moments that are too large, or that the real one lacks, and can choose the wrong order."], "caution": "Some of these results are doubtful; see the notes after them.", "structure": {"cell": {"a": 7.968, "c": 19.954}, "sites": [["Na", "3a", 0, 0, 0], ["Na", "9e", 0.5, 0, 0], ["Li", "3b", 0, 0, 0.5], ["Pa", "9d", 0.5, 0, 0.5], ["S", "6c", 0, 0, 0.2445], ["S", "18h", 0.1643, 0.8357, 0.0903]], "relaxed_in": "r²SCAN", "starting_structure": "a calculated one from the Alexandria database"}, "values": {"magnetic_order": "ferromagnetic", "kind_of_order_is_decided_in_this_method": true, "net_moment_μB_per_formula_unit": 4.0, "magnetisation_T": 0.13, "site_moments_μB": {"Pa": 1.03}, "spin_polarisation_at_fermi_level_percent": 100, "whole_band_gap_of_the_insulating_spin_eV": 3.01, "with_spin_orbit": {"sizes_of_spin_moments_μB": {"Pa": 0.93}, "net_spin_moment_μB_per_formula_unit": 3.79}, "without_it_on_the_same_k_points": {"sizes_of_spin_moments_μB": {"Pa": 1.03}, "net_spin_moment_μB_per_formula_unit": 4.0}, "list_of_orders": [{"order": "parallel spins", "energy_meV_per_magnetic_atom": 0}, {"order": "spins opposed in none of the Pa–Pa pairs at 3.98 Å and half at 7.04 Å", "energy_meV_per_magnetic_atom": 50}, {"order": "spins opposed in none of the Pa–Pa pairs at 3.98 Å and all at 7.04 Å", "energy_meV_per_magnetic_atom": 50}, {"order": "spins opposed in 1/3 of the Pa–Pa pairs at 3.98 Å and 1/3 at 7.04 Å", "energy_meV_per_magnetic_atom": 60}]}, "ground_state": {"method": "r²SCAN", "program": "dft", "energy_above_hull_meV_per_atom": 39}, "notes_on_the_results": {"notes": ["By their coarse meshes of k-points, the list's energies can be several meV off.", "This is the lowest state found from nine collinear starts. The list's distances and energies, per Pa, are from rougher runs with fewer k-points, on the structure relaxed from parallel spins. With the two compared states relaxed and with the full k-points, the best other state (spins opposed in 1/3 of the pairs at 3.98 Å and 1/3 at 7.04 Å) lies 28 meV per Pa higher. The list leaves out further states, from +70 up.", "The best other state, which lay at +60 meV per Pa in the rougher runs, has relaxed into a structure that differs from the ground state's by a strain of up to 1.7% and shifts of up to 0.12 Å. A start with parallel spins that is relaxed from there reaches no clearly lower form.", "It is a half-metal, with its gap in the minority spin. r²SCAN puts the filled 5f levels of protactinium too high and the empty ones too low, which can close a gap, and then makes its magnetic order and spin polarisation unreliable."]}}